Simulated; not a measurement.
{"formula": "K3AcNp2Se6", "space_group": "C2/m", "property": "refractive index and optical absorption", "method": {"name": "r²SCAN+rVV10 by independent particles, moved to HSE06's gap, without excitons, local fields, phonons or spin–orbit coupling", "program": "dft", "known_error": "We have no test on magnets, and in our tests on 54 other crystals with direct gaps over 1.2 eV, it missed the refractive index measured below the gap by 3% on average."}, "notes": ["In a magnet one shift for all transitions is crude, and those within an ion's own shell, which colour many such crystals, are missing. With Np, spin–orbit coupling could lower the edge by anything from almost nothing to about 1.2 eV, and no value from this spectrum is corrected for that. If p, d or f levels of Np form a band edge, spin–orbit coupling mixes them, which can brighten a weak or forbidden transition, though not one that parity forbids, and can shrink the spread between polarisations. r²SCAN+rVV10 misplaces the f levels of Np, so the transitions from or to them are unreliable.", "Spin–orbit coupling, which is left out, splits a partly filled f shell, and may change the gap and this spectrum markedly.", "The onsets share the error of HSE06's gap. We have no test on such magnets, and in our tests on four magnetic dioxides of actinides HSE06 missed the measured gap by 0.3 eV on average.", "Coordinates of k are in the reciprocal axes of the conventional cell.", "The remaining notes are on the crystal's structure and ground state.", "A partly filled 5f shell has several states in r²SCAN, and a calculation can end in one that is up to 0.1 eV per atom above the lowest, with another gap and another ranking of the magnetic orders.", "The ground state's moments on neptunium are the spins alone, without the orbital moments that spin–orbit coupling brings. The real moments on neptunium, and their order, may be quite different, or they may vanish.", "r²SCAN puts the filled 5f levels of neptunium too high and the empty ones too low, so the real gap may be much wider than r²SCAN's.", "With spin–orbit coupling a gap in r²SCAN+rVV10 is usually too narrow, so it needn't be nearer the real one than the gap without.", "r²SCAN+rVV10 can choose the wrong magnetic order, or give one to a crystal that really has none."], "values": {"refractive_index_at_long_wavelengths": 2.34, "electronic_permittivity": 5.46, "refractive_index_at_589_nm": 2.67, "refractive_index_at_589_nm_by_polarisation": {"at 32° from c": 2.3, "along b": 2.71, "at 48° from a": 2.99}, "birefringence_at_long_wavelengths": 0.287, "birefringence_at_589_nm": 0.685, "abbe_number": null, "onset_of_direct_absorption_at_1_per_μm_eV": 1.77, "onset_above_band_gap_eV": 0.23, "onset_of_direct_absorption_at_10_per_μm_eV": 2.15, "direct_absorption_at_589_nm_per_μm": 8.0, "efficiency_of_an_ideal_solar_cell_0.5_μm_thick_by_direct_absorption_percent": 24.1}, "structure": {"cell": {"a": 19.721, "b": 4.384, "c": 9.122, "beta": 106.2}, "sites": [["K", "2a", 0, 0, 0], ["K", "4i", 0.3344, 0, 0.6677], ["Ac", "2c", 0, 0, 0.5], ["Np", "4i", 0.3311, 0, 0.163], ["Se", "4i", 0.1635, 0, 0.6111], ["Se", "4i", 0.1753, 0, 0.0615], ["Se", "4i", 0.4888, 0, 0.2562]], "relaxed_in": "r²SCAN+rVV10", "starting_structure": "a calculated one from the Alexandria database"}, "ground_state": {"method": "r²SCAN+rVV10", "program": "dft", "energy_above_hull_meV_per_atom": 7, "magnetic_order": "ferromagnetic"}, "notes_on_the_results": {"notes": ["Every transition is moved up by 0.61 eV, which makes the least direct gap 1.63 eV, as in HSE06. The band gap in HSE06 is 1.54 eV, and without phonons nothing is absorbed between the two.", "The transition across r²SCAN+rVV10's least direct gap, at the zone-boundary point k = (1, 0, 0), is forbidden or nearly so: its Kane energy 2|p|²/m is under 0.01 eV. The first transition at that point whose mean Kane energy is 1 eV or more lies 2.02 eV higher.", "Some polarisation reaches 1 per μm at 1.70 eV, and at 1.83 eV all of them do, a spread of 0.13 eV. The first polarisation lies perpendicular to the ab plane and the last along b, 90° apart.", "Up to 9 eV, the mean ε₂, smoothed by 0.1 eV, has peaks of 2.2 at 2.2 eV, 5.1 at 4.9 eV and 7.3 at 7.3 eV.", "Light of 589 nm lies above the direct gap, so the index there is the real part of a complex one, which we haven't tested and which can change fast with the wavelength. The mean index doesn't rise from 656 nm to 486, where it is 2.67 and 2.40, so it has no Abbe number.", "Sunlight (AM1.5G) offers 27.8 mA/cm² above the band gap of 1.54 eV, of which a film 500 nm thick on a mirror, with no reflection at its front, absorbs 21.3 by direct transitions. With only the radiative loss of a perfect absorber with that gap, a film's efficiency would be 24.1%."]}, "run_times": {"this_property": ["HSE06 single point with band energies, 2 runs (12 atoms, 15 k-points, bands at 5 k-points, spin-polarised): 2.3 to 9.4 min each on 32 vCPUs.", "PBEsol+U single point, 2 runs (12 atoms, 10 k-points, spin-polarised): 30 s to 4.6 min each on 4 vCPUs (Intel Xeon).", "PBEsol+U search for the lowest filling of the orbitals (12 atoms, 10 k-points, spin-polarised, light settings): 58 s on 4 vCPUs (Intel Xeon).", "r²SCAN+rVV10 single point with independent-particle optics, 2 runs (12 atoms, 120 k-points, spin-polarised): 64 s (1 k-point for the optics, 56 empty bands) and 22 min (102 empty bands, k·p interpolation between the k-points) on 16 vCPUs.", "Together these used 13 vCPU-hours."]}}